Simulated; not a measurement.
{"formula": "ZrAu2Zn8", "space_group": "Immm", "property": "Mössbauer parameters", "of": {"nucleus": "197Au"}, "method": {"name": "r²SCAN", "program": "dft", "known_error": "Those of linear gold(I) were 11 to 38% too small, and those of square-planar gold(III) up to 1.9 mm/s off, most of all where the measured one is near zero."}, "notes": ["Spin–orbit coupling is left out, which can move the gradients at and beside Au. In our tests it moved some heavy elements' by next to nothing, and Bi's in Bi₂Se₃ by over half.", "The line was fitted to shifts from −1.47 to +2.45 mm/s, so one outside that range may be further off."], "values": {"sites": {"Au": {"isomer_shift_mm_per_s": null, "quadrupole_splitting_mm_per_s": -1.32, "Vzz_1e21_V_per_m2": -12.3, "asymmetry": 0.26, "Vzz_axis": "along a"}}}, "structure": {"cell": {"a": 4.439, "b": 7.305, "c": 10.93}, "sites": [["Zr", "2a", 0, 0, 0], ["Au", "4h", 0, 0.2136, 0.5], ["Zn", "4i", 0, 0, 0.2824], ["Zn", "4j", 0.5, 0, 0.1624], ["Zn", "8l", 0, 0.3232, 0.1331]], "relaxed_in": "r²SCAN", "starting_structure": "a calculated one from the Alexandria database"}, "ground_state": {"method": "r²SCAN", "program": "dft", "energy_above_hull_meV_per_atom": 75, "magnetic_order": "none"}, "notes_on_the_results": {"notes": ["The parameters are for atoms at rest. Velocities are for the γ ray of 77.3 keV. The splitting has the sign of eQVzz, for the ground level's tabulated quadrupole moment Q of +547 mb (Stone, IAEA, INDC(NDS)-0833, 2021).", "At Au the isomer shift comes out as +2.86 mm/s.", "At Au, a coarser mesh of k-points changes the quadrupole splitting by 0.08 mm/s.", "By Löwdin's projections in the DFT code, Au's d orbitals hold 9.74 electrons, and dxy + dx²−y² − (dxz + dyz)/2 − dz² is 0.00, with z along the axis of Vzz. These counts move charge from anions to cations, so they compare only between sites with like neighbours, and to about 0.03 electron. A positive imbalance makes Vzz more positive, but uneven p orbitals, which aren't counted, often outweigh it.", "The isomer shift is against a source in Pt, from the density at the nucleus by a straight line that is fitted to the measured shifts of 12 sites. It misses those by nearly a fifth of their range, so the shift isn't given as a value."]}, "run_times": {"this_property": ["r²SCAN single point with electric field gradients (11 atoms, 1,080 k-points): 42 s on 4 vCPUs (Intel Xeon).", "r²SCAN single point with electric field gradients on a coarser k-mesh as a check (11 atoms, 540 k-points): 24 s on 4 vCPUs (Intel Xeon).", "r²SCAN single point (11 atoms, 540 k-points): 43 s on 4 vCPUs (AMD EPYC).", "Together these used 7.3 vCPU-minutes."]}}